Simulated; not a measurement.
{"film": "amorphous In–Ga–Zn oxide (In:Ga:Zn = 5:1:3)", "defect": "one added H", "method": "Plane-wave PAW DFT in VASP 6.6.1, with the potentials In_d, Ga_d_GW, Zn, O and H, at 450 eV, in a periodic amorphous cell of about 72 metal atoms, made self-consistent at the one k-point (¼, ¼, ¼). Each run begins with a rough one in PBEsol, which in a charged cell gives a BRMIX warning, as it starts from neutral atoms. Every run is a single point at a structure that r²SCAN relaxed in our DFT code, in a cell that a learned potential had quenched. A defect's structure is a minimum from a search about one site. It needn't be the lowest there, nor its charge the stable one. The cell has one defect for about 100 O, and a uniform background cancels any charge. Its O are matched to the perfect film's by the least movement, which also names any vacant site, and a distance from the defect is from the nearest of that site and its H. r²SCAN and LAK are meta-GGAs, and HSE06 is a screened hybrid. A shift is a core electron's binding energy, as XPS sees it, less its element's mean in the perfect cell. An initial-state shift has no hole, and is that of the depth of r²SCAN's 1s level, for the metals too. A shift with the hole comes from the cost in total energy of taking an electron from one atom's O 1s, In 3d, Ga 2p or Zn 2p shell and out of the cell, while the valence electrons relax, without spin, and the atoms and the other core electrons are held. That cost less the 1s level's depth is set against its mean over eight O, or two atoms of that metal, drawn at random from the perfect cell, and the difference is added to the initial-state shift. A defect's cell is aligned with the perfect one on the levels of the half of the atoms that lie furthest from the defect. The atoms described are any hydroxyl's O, the nearest metal to any H on metal and, where electrons are trapped, the nearby metal or pair of metals whose spheres gain most s electrons in r²SCAN. Beside an H, those must also match the metals that hold the electrons in our DFT code. If that leaves no O or no metal, the most changed one is added, which is that within 4 Å whose 1s level the defect moves most, up or down. In, Ga and Zn count as bonded to O within 2.65, 2.35 and 2.5 Å, and to H within 2.45, 2.2 and 2.25, and H to O within 1.3.", "film's_making": "The film is modelled by 6 cubic, periodic and stoichiometric cells of 168 atoms, with no surface and no hydrogen of their own. A learned potential cooled each from a melt, at 10 K/ps from 1,900 to 700 K, at no pressure. 2 more of this film's cells were dropped for beginning to crystallise. r²SCAN relaxed the cells to zero pressure, though a cube keeps a shear stress of about 1 GPa, and aged them: it put a vacancy (neutral, and +2) or a proton at each O, or a hydride beside each metal atom, relaxed, undid that and relaxed again, and kept any form that was over 0.04 eV lower with no O–O or metal–metal bond. A wider search can still find lower ones. A sputtered or ALD film isn't made so, and its structure may differ.", "known_errors": "An initial-state shift can have the wrong sign beside a defect: in our first 450 or so defects, r²SCAN's hole added 0.4 to 1.0 eV at a hydroxyl, and took 0.3 to 1.0 eV from a metal with trapped electrons, 0.2 ± 0.1 from a hydride's metal and 0.1 ± 0.2 from an O beside a vacancy. Beside a charged defect that was alone, with no free carriers, the shifts would be roughly 0.2 eV higher for each positive charge and lower for each negative one, which can be 100% of them, and that isn't added. The few drawn atoms leave the zero of the shifts with a hole unsure by about 0.04 eV, or 8% of a shift of 0.5 eV. In five defects' cells, a cutoff of 600 eV or four k-points moved r²SCAN's shifts by at most 0.01 eV, or 2% of their mean size. Between gases, such shifts were within about 5% of those of PySCF with all electrons, though each metal had only two or three gases. No larger cell was tried, and no second code has repeated a film.", "lab_check": "Against hydroxyls' measured O 1s shifts in eight crystalline hydroxides and oxyhydroxides, r²SCAN's were 14% (0.16 eV) off on average, mostly too small, which passes our bar of 25%. LAK's and HSE06's were 12% off. In amorphous InGaZnO₄, ZnGa₂O₄ and ZnAl₂O₄, seven separations of O 1s from a metal's line, less the same in that metal's own oxide, were 92% (0.23 eV) off in r²SCAN, which misses that bar, though the sources themselves scatter by 0.1 to 0.3 eV. The shifts of metal–metal bonds in GaSe and InSe had the right sign and were 33% too small, but are too few for a test. No shift at a vacancy or a hydride was checked.", "series": "XPS shifts: added H atoms in amorphous In–Ga–Zn oxide (In:Ga:Zn = 5:1:3)", "cell": {"name": "cell 6, site 122", "atoms_with_no_defect": "In40 Ga8 Zn24 O96", "side_Å": 12.89, "film's_density_g/cm³": 6.31}, "charge": "−1", "hydrogen_is": "H on metal", "atoms_within_4_Å_of_the_defect_or_described_below,_by_their_numbers_in_this_cell,_xyz_in_Å": "H 168: 0.00 0.00 0.00; In 25: -0.24 -0.05 1.75; In 10: 1.23 1.39 -0.75; O 88: 1.40 -0.61 -1.65; O 140: -0.73 2.19 -0.66; Zn 60: 2.07 -1.46 0.08; O 102: -2.30 0.15 1.17; O 132: 0.84 -1.86 1.65; O 150: 2.47 0.65 0.83; Zn 66: -2.40 1.09 -0.57; O 129: -2.15 -0.38 -1.87; In 16: -0.33 -1.56 -2.46; O 122: -0.93 -2.80 -0.95; O 95: 0.09 1.97 2.47; Zn 52: 0.25 -3.32 0.41; Zn 53: -3.18 -1.61 0.69; In 8: -0.73 3.50 0.98; O 124: 1.46 3.38 0.53; O 109: -0.91 -0.30 3.67; O 79: -0.59 1.81 -3.44; O 127: 1.95 -3.43 -0.64", "about_this_form": ["This form came from a search for H on metal, which usually isn't the lowest at this charge: in r²SCAN a hydroxyl beside a metal–metal bond is often lower."], "atoms": [{"line": "O 1s of atom 122", "is": "the most changed O within 4 Å", "neighbours_(and_how_many_O_each_metal_has)": "Zn at 1.88 Å (4 O), In at 2.05 Å (5 O), In at 2.09 Å (6 O)", "from_the_defect_Å": 3.1, "in_the_perfect_film": "Zn at 1.90 Å (4 O), Zn at 2.10 Å (4 O), In at 2.11 Å (6 O), In at 2.15 Å (6 O)", "moved_from_there_Å": 0.28, "initial-state_shift_in_r²SCAN_eV": -0.38, "of_which_the_change_from_the_perfect_film_eV": -0.62, "shift_with_the_hole_eV": {"r²SCAN": -0.33, "LAK": -0.34, "HSE06": -0.36}}, {"line": "In 3d of atom 25", "is": "the nearest metal to an H on metal", "neighbours": "O at 2.05, 2.11, 2.15 and 2.18 Å; H at 1.77 Å; nearest metal Zn at 3.18 Å", "from_the_defect_Å": 1.77, "in_the_perfect_film": "O at 2.10, 2.10, 2.15, 2.17, 2.36 and 2.48 Å; nearest metal Zn at 3.14 Å", "moved_from_there_Å": 0.2, "initial-state_shift_in_r²SCAN_eV": -0.34, "of_which_the_change_from_the_perfect_film_eV": -0.31, "shift_with_the_hole_eV": {"r²SCAN": -0.49, "LAK": -0.54, "HSE06": -0.51}}], "other_atoms_within_4_Å": {"columns": "the atom (and its neighbours), its distance from the defect in Å, its initial-state shift in r²SCAN, and the change in that from the perfect film, in eV", "rows": ["In 10 (5 O and 1 H, was 5 O) 2.00 0.10 -0.15", "O 88 (In3Zn) 2.24 0.17 -0.20", "O 140 (In3Zn) 2.40 -0.15 -0.36", "Zn 60 (5 O) 2.53 0.11 0.13", "O 102 (In2Zn2) 2.58 -0.06 0.03", "O 132 (InZn3) 2.63 -0.35 -0.19", "O 150 (In3Zn, was In4Zn) 2.68 -0.31 -0.30", "Zn 66 (5 O) 2.69 -0.20 0.07", "O 129 (InGaZn2) 2.88 -0.06 -0.08", "In 16 (5 O, was 6 O) 2.93 0.01 -0.23", "O 95 (In4) 3.16 0.12 0.07", "Zn 52 (4 O) 3.36 -0.26 -0.16", "Zn 53 (4 O) 3.63 0.25 0.08", "In 8 (6 O) 3.71 -0.25 -0.06", "O 124 (In4) 3.72 -0.10 -0.17", "O 109 (In3Zn) 3.79 -0.24 0.14", "O 79 (In2Ga) 3.93 -0.36 -0.29", "O 127 (In2Zn2) 4.00 -0.23 -0.21"]}, "initial-state_shifts_in_r²SCAN_of_the_cell's_96_O": {"mean_change_from_the_perfect_film_of_the_12_within_4_Å_eV": -0.18, "greatest_eV": {"here": 0.59, "at_the_same_sites_in_the_perfect_film": 0.65}, "number_over_+0.8_eV": {"here": 0, "at_the_same_sites_in_the_perfect_film": 0}}, "rough_addition_to_the_shifts_beside_the_defect_if_it_were_alone,_with_no_background_or_free_carriers,_as_a_point_charge_in_the_film's_calculated_static_permittivity_eV": -0.18, "mean_seconds_for_one_hole_on_16_vCPUs,_with_the_last_two_starting_from_r²SCAN's_orbitals": {"the start in PBEsol": 288, "r²SCAN": 436, "LAK": 576, "HSE06": 2750}, "run_times": ["r²SCAN ground state, with core levels and field gradients, in VASP, 2 runs (168 to 169 atoms): 642 to 766 s each on 16 vCPUs (AMD EPYC, Intel Xeon).", "single points with a core hole in r²SCAN, then LAK, then HSE06, in VASP, 2 runs (169 atoms): 3,765 to 4,340 s each on 16 vCPUs (AMD EPYC).", "LAK ground state, with core levels and field gradients, in VASP (169 atoms): 659 s on 16 vCPUs (Intel Xeon).", "HSE06 ground state, with core levels and field gradients, in VASP (169 atoms): 2,842 s on 16 vCPUs (AMD EPYC)."]}